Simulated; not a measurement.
{"formula": "FeGeOSe", "space_group": "Pca2_1", "property": "effective masses", "method": {"name": "r²SCAN without spin–orbit coupling or phonons, as the bare bands' conductivity masses, averaged over each edge's carriers at 300 K", "program": "The DFT code and BoltzTraP2 26.3.1", "known_error": "We have no test on magnets or on bands as narrow as its holes', whose masses depend strongly on the functional, and whose real carriers often hop as small polarons."}, "notes": ["A carrier's mass is the harmonic mean over directions.", "The distance to the next band is the least at one k-point, among the states within 0.1 eV of the edge.", "The masses are averaged over magnetic domains.", "The moments are held in their order, which a real crystal may have lost at 300 K. Another order, even of nearly the same energy, can halve or double a heavy mass.", "Values are capped at 50 mₑ. A heavier mass is only rough, and the interpolation's noise can make it far too light.", "The remaining notes are on the crystal's structure and ground state.", "r²SCAN can choose the wrong magnetic order, or give one to a crystal that really has none."], "caution": "Some of these results are doubtful; see the notes after them.", "structure": {"cell": {"a": 8.091, "b": 7.036, "c": 5.373}, "sites": [["Fe", "4a", 0.0876, 0.1496, 0], ["Ge", "4a", 0.1088, 0.6089, 0.1415], ["O", "4a", 0.0233, 0.4112, 0.9421], ["Se", "4a", 0.0978, 0.1329, 0.4741]], "relaxed_in": "r²SCAN", "starting_structure": "a calculated one from the Open Quantum Materials Database"}, "values": {"electron_mass_mₑ": 2.4, "electron_masses_by_direction_mₑ": {"along b": 2.1, "along a": 2.3, "along c": 2.9}, "electron_density_of_states_mass_mₑ": 3.1, "effective_density_of_conduction_states_at_300_K_per_cm3": 1.4e+20, "distance_to_the_next_conduction_band_of_its_spin_eV": 0.05, "hole_mass_mₑ": 7.1, "hole_masses_by_direction_mₑ": {"along c": 3.0, "along a": 12, "along b": "over 50"}, "hole_density_of_states_mass_mₑ": 8.2, "effective_density_of_valence_states_at_300_K_per_cm3": 5.9e+20, "distance_to_the_next_valence_band_of_its_spin_eV": 0.0}, "ground_state": {"method": "r²SCAN", "program": "dft", "energy_above_hull_meV_per_atom": 215, "magnetic_order": "antiferromagnetic"}, "notes_on_the_results": {"notes": ["Holes: 2.98 mₑ along c, 11.7 along a and 390 along b, with a harmonic mean of 7.09. Their density-of-states mass, with all bands and valleys, is 8.21 mₑ. At the edge's own wavevector, the next band of its spin lies 0.12 eV lower. Among the states within 0.1 eV of the edge, that vertical distance falls to zero.", "The gap of these bands, 0.80 eV, is well under HSE06's, 2.20, but HSE06 can overstate the gaps of such compounds, so either may be the nearer.", "The magnetic cell is twice as large as the crystal's primitive cell. That folds the bands, so the next band can be the same one, brought from another wavevector.", "The remaining notes are on the crystal's structure and ground state.", "In its magnetic order, a distortion shifts atoms by up to 0.02 Å, which is averaged out in the structure that is given.", "Without a U, the gap in r²SCAN of a compound with moments on an open d shell can be several times too narrow."]}, "run_times": {"this_property": ["r²SCAN single point with band energies, 5 runs (32 atoms, 75 k-points, spin-polarised): from 2.6 min (bands at 32 k-points) to 6.5 min (bands at 320 k-points) on 16 vCPUs, summing to 25 min.", "BoltzTraP2, band interpolation and Boltzmann transport (32 atoms, 24 bands, 461 irreducible k-points): 5 s on 4 vCPUs (AMD EPYC).", "Together these used 6.7 vCPU-hours."]}}